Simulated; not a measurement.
{"property": "XPS core-level shifts at a defect", "host": "Hf₀.₅Zr₀.₅O₂ in hafnia's polar orthorhombic form, with Hf and Zr in alternate (001) planes", "formula": "HfZrO4", "space_group": "Pc", "defect": "C on a site of O next to Y on a site of Hf", "symbol": "C_O–Y_Hf(+1)", "charge": 1, "series": ["Core-level shifts of C in Hf₀.₅Zr₀.₅O₂ in hafnia's polar orthorhombic form, with Hf and Zr in alternate (001) planes", "Core-level shifts of Y in Hf₀.₅Zr₀.₅O₂ in hafnia's polar orthorhombic form, with Hf and Zr in alternate (001) planes", "Core-level shifts of the host's atoms around a guest on a site of O next to Y on a site of Hf in Hf₀.₅Zr₀.₅O₂ in hafnia's polar orthorhombic form, with Hf and Zr in alternate (001) planes"], "method": "Every value is calculated by DFT, and not measured, in the plane-wave PAW program VASP 6.6.1. The cell has 144 sites, on a lattice from r²SCAN in our DFT code, with one mean-value k-point, a cutoff of 410 eV and the PAW files C, Hf_sv_GW, O, Y_sv and Zr_sv. The start is the lowest state of this charge in an earlier search of many sites, shapes and spins, in r²SCAN and HSE06. Its relaxation is in the meta-GGA r²SCAN, as a closed shell. That state's bonds, charges and core levels are used to choose at most three atoms, within 5.5 Å of the defect. On that structure, r²SCAN, the screened hybrid HSE06 and the GGA PBEsol give each one's binding energy as the difference of two total energies (ΔSCF), without and with a whole core hole. Its electron leaves the cell, the valence electrons relax, and the atoms and the other core electrons are held. The hole has no spin, and there is no spin–orbit coupling. Such an energy holds a constant of the PAW file, so only its shift is given, from a reference in the same supercell. Our own code aligns each cell with the perfect one by its far atoms' core levels, and takes out the potential of a charged defect's images, as Kumagai and Oba's point charges (Phys. Rev. B 89, 195205) in the crystal's calculated static permittivity. Bader charges are from critic2, with the smooth valence density summed in the whole density's basins, so they can differ from all-electron ones. The warm-ups start from neutral atoms' density, which in a charged cell draws a harmless warning from VASP's mixer (BRMIX).", "definitions": "A positive shift is to a higher binding energy. It's that between two peaks of one sample, with one Fermi level, in the limit of few defects. A defect that moves the Fermi level also moves all the peaks together, which isn't counted. A charged defect's own potential is counted, with no screening by free carriers or by a nearby defect of the other sign. The initial-state part is from the Kohn–Sham core level in the ground state, and the screening part is the rest, which is negative where the electrons screen the hole better than at the reference. The final state is the one that an SCF with a closed shell reached, and there are no satellites, widths or intensities. Few atoms lie beside a dilute defect, so a shift doesn't show that its peak could be seen. A small v is a vacancy.", "lab_check": "This method missed its lab check, whose mark was a mean miss of 25%. On 36 shifts of a host's atom with one or two known bonds changed, r²SCAN's mean miss was 0.63 eV, or 56% of the measured shifts' mean size (59% in HSE06 and 52% in PBEsol). Of the 34 that were measured at 0.3 eV or more, it gave 33 the right sign and 1 almost no shift, but it gave the smaller shift of Si–H in silicon the wrong sign. All are lines of O, C, Si, Ge or As, so no metal's line was checked, and none was measured at a lone defect in a bulk crystal. They are of the same bond at a surface, at an interface or in a film, where its strain, screening and charge differ. Our shift was too large in 13 of the 14 where our defect was charged (mostly O–H), and too small in 15 of the 22 where it was neutral. On 6 shifts between two forms of a guest, mostly in heavily doped or implanted samples, r²SCAN's mean miss was 2.55 eV (89%), with every sign right. Most of that miss is from two shifts in SiO₂ between forms of opposite charge, which it made about 2.5 times too large.", "known_error": "In our tests in r²SCAN, a cell about twice as large moved 35 shifts at 16 charged defects by a mean 0.02 eV (1.5% of their mean size) and at most 0.08, and 12 shifts at 6 neutral ones by a mean 0.04 eV (6%) and at most 0.15, at a deep defect in silicon. A cutoff of 600 eV with harder PAW files for the light elements moved 20 shifts by a mean 0.01 eV (0.7%). Like atoms' core levels in the perfect cells differ by up to 0.04 eV, and mostly by under 0.01, so a shift of under 0.1 eV means little. Searching 61 defects again, with three times the random moves, found a lower state at 7 of their 183 stable charges (4%).", "lines": [{"line": "C 1s", "atom": "C1", "which": "the defect's own C", "neighbours_in_r²SCAN": "2 O at 1.51 Å and 2 Zr at 2.12 to 2.24 Å", "Bader_charge_in_r²SCAN_e": -0.03, "against": "the line of C_O(-2) in the same crystal", "shift_eV": {"r²SCAN": 5.21, "HSE06": 5.3, "PBEsol": 4.89}, "agreement_between_methods": "The three methods agree on the sign. They span 0.41 eV, or 8% of their mean size.", "parts_in_r²SCAN_eV": {"initial_state": 4.62, "screening": 0.59}, "alignment_and_images_included_in_r²SCAN_eV": 0.37, "reference_sites_in_r²SCAN": [{"neighbours": "2 Hf at 2.09 to 2.15 Å, 2 Zr at 2.10 to 2.13 Å and 3 O at 2.63 to 2.64 Å", "Bader_charge_e": -1.77}]}, {"line": "Y 3d", "atom": "Y2", "which": "the defect's own Y", "neighbours_in_r²SCAN": "7 O at 2.15 to 3.00 Å", "Bader_charge_in_r²SCAN_e": 2.23, "against": "the line of Y_Hf(-1) in the same crystal", "shift_eV": {"r²SCAN": 0.58, "HSE06": 0.61, "PBEsol": 0.54}, "agreement_between_methods": "The three methods agree on the sign. They span 0.07 eV, or 12% of their mean size.", "parts_in_r²SCAN_eV": {"initial_state": 0.65, "screening": -0.07}, "alignment_and_images_included_in_r²SCAN_eV": 0.28, "reference_sites_in_r²SCAN": [{"neighbours": "7 O at 2.16 to 2.35 Å", "Bader_charge_e": 2.24}]}, {"line": "Zr 3d", "atom": "Zr5", "which": "the Zr whose bonds the defect changes most, or one of several such, which is on or near a site of its own, 2.1 Å from the nearest part of the defect", "neighbours_in_r²SCAN": "6 O at 2.03 to 2.28 Å and 1 C at 2.12 Å", "Bader_charge_in_r²SCAN_e": 2.45, "against": "the line of Zr in the perfect crystal", "shift_eV": {"r²SCAN": -0.99, "HSE06": -1.07, "PBEsol": -0.9}, "agreement_between_methods": "The three methods agree on the sign. They span 0.17 eV, or 17% of their mean size.", "parts_in_r²SCAN_eV": {"initial_state": -0.78, "screening": -0.21}, "alignment_and_images_included_in_r²SCAN_eV": 0.1, "reference_sites_in_r²SCAN": [{"neighbours": "7 O at 2.04 to 2.26 Å", "Bader_charge_e": 2.67}]}], "structure_in_r²SCAN": {"shape": "One C lies between the sites, with 2 O at 1.51 Å and 2 Zr at 2.12 to 2.24 Å. One Y lies on a 7-fold site of Hf, with 7 O at 2.15 to 3.00 Å. A 3-fold site of O is empty, 1.23 Å from the C and 2.17 Å from the Y. Those two atoms are 3.31 Å apart. The empty site of O is of kind 4 of 4, which has 2 Zr at 2.04 to 2.16 Å and 1 Hf at 2.13 Å in the perfect crystal.", "largest_force_eV_per_Å": 0.03, "triplet_above_the_closed_shell_at_this_structure_and_k_point_eV": 2.5, "nearest_and_most_shifted_atoms": {"columns": "atom, x, y and z (Å from the defect's middle), Bader charge (e), and initial-state shift (eV; C 1s, Hf 4f, O 1s, Y 3d and Zr 3d) from its own site in the perfect crystal, or for one of the defect's own atoms from its reference", "rows": ["C1 0.752 0.637 1.135 -0.03 +4.62", "Y2 -0.667 -0.819 -1.483 +2.23 +0.65", "O3 2.095 0.876 0.497 -1.22 +1.64", "O4 1.104 0.336 2.568 -1.22 +1.57", "Zr5 1.819 -1.191 1.034 +2.45 -0.78", "O6 -1.514 0.998 -2.258 -1.33 -0.22", "O7 -2.036 -1.872 -0.121 -1.35 -0.10", "Zr8 -0.994 2.034 1.122 +2.56 -0.36", "O9 1.174 0.244 -2.205 -1.33 -0.07", "O10 -2.243 -1.871 -2.753 -1.34 +0.07", "O11 0.533 -2.261 -2.785 -1.35 -0.16", "O12 0.626 -2.274 -0.216 -1.35 +0.19", "O13 -2.505 0.810 0.246 -1.35 +0.38", "O14 0.600 2.920 -0.231 -1.33 +0.19", "O15 0.439 2.975 2.406 -1.33 +0.07", "O16 -1.503 0.858 2.866 -1.32 +0.15", "Hf17 2.044 1.979 3.623 +2.66 +0.35", "O18 0.468 -2.209 2.363 -1.35 +0.37", "Hf19 -0.643 -0.843 3.590 +2.66 +0.35"]}, "references": {"C_O(-2)": "One C lies on a 4-fold site of O, with 2 Hf at 2.09 to 2.15 Å, 2 Zr at 2.10 to 2.13 Å and 3 O at 2.63 to 2.64 Å. The site of O that holds C is of kind 1 of 4, which has 2 Hf at 2.12 to 2.24 Å and 2 Zr at 2.15 to 2.26 Å in the perfect crystal.", "Y_Hf(-1)": "One Y lies on a 7-fold site of Hf, with 7 O at 2.16 to 2.35 Å."}, "primitive_cell_Å": ["0.0000 5.0511 0.0000", "-0.0077 0.0000 5.0781", "5.2654 0.0000 -0.0080"], "supercell_matrix": [[-2, 1, -1], [1, -2, -1], [-1, -2, 1]], "nearest_image_Å": 12.5}, "run_times": ["r²SCAN relaxation in VASP, with core levels and a triplet's single point, 3 runs (144 atoms): 728 to 993 s each on 16 vCPUs (AMD EPYC, Intel Xeon).", "r²SCAN relaxation of the perfect cell in VASP, with core levels (144 atoms): 748 s on 16 vCPUs (AMD EPYC).", "r²SCAN single point in VASP, and its Bader charges in critic2, 4 runs (144 atoms): 177 to 341 s each on 16 vCPUs (AMD EPYC, Intel Xeon).", "r²SCAN single points without a core hole and with each, in VASP, from a semilocal warm-up, 5 runs (144 atoms): 470 to 1,231 s each on 16 vCPUs (AMD EPYC, Intel Xeon).", "HSE06 single point without a core hole, in VASP, from a semilocal warm-up, 4 runs (144 atoms): 1,276 to 1,587 s each on 16 vCPUs (AMD EPYC, Intel Xeon).", "HSE06 single point with a core hole, in VASP, from a semilocal warm-up, 10 runs (144 atoms): 953 to 1,742 s each on 16 vCPUs (AMD EPYC, Intel Xeon).", "PBEsol single points without a core hole and with each, in VASP, from a semilocal warm-up, 5 runs (144 atoms): 320 to 609 s each on 16 vCPUs (AMD EPYC).", "PBEsol single point without a core hole, in VASP, from a semilocal warm-up (144 atoms): 122 s on 16 vCPUs (AMD EPYC)."]}